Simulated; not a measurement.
{"formula": "Ca2LaNbO6", "space_group": "Pc", "property": "point defect", "of": {"defect": "Zr on La's site"}, "method": {"name": "r²SCAN supercell at one k-point, searched from several starting structures in PBEsol, corrected for its size, and set against HSE06's band edges", "program": "VASP 6.6.1, with our DFT code for the band edges and the permittivity, and pydefect 0.10.1 for the correction"}, "notes": ["Charges from +2 to −1 were calculated, in a supercell of 80 atoms whose images lie 11.3 Å apart. There, at one mean-value k-point, away from Γ, VASP relaxed 13 defect structures with PBEsol, and then, with r²SCAN, the best at each charge that the defect held. A relaxation stops, often at its first step in the second functional, once it is predicted to gain under 4 meV more in the first or 8 meV in the second, and that gain is counted. One that runs out of steps may have up to 50 meV left. The size correction (after Kumagai and Oba) uses a static permittivity of 25 to 46 by axis.", "Where Zr has a partly filled d or f shell, its levels are less sure, since r²SCAN misplaces such a shell.", "Only the nearest neighbours are listed, so longer bonds may be left out. In such a compound of Nb, HSE06's gap may be too wide as well as too narrow, and the levels' depths err with it. The edges' error also passes into the formation energies of charged states, and of those with a shallow or localised carrier.", "The remaining notes are on the crystal's structure and ground state.", "In a wide-gap oxide of Ti, V, Nb, Ta, Mo or W, the gap in r²SCAN is typically 0 to 15% below the measured edge of absorption, by our tests."], "caution": "Some of these results are doubtful; see the notes after them.", "values": {"host_band_gap_eV": 5.1, "stable_charges": [1, 0], "further_charges_may_be_stable": true, "transition_levels": [{"charges": "+1/0", "above_valence_band_eV": 4.16, "below_conduction_band_eV": 0.94, "kind": "electron localised at the defect"}], "formation_energy_with_fermi_level_at_valence_band_top_eV": {"+1": -2.58, "0": 1.57, "-1": 6.68}, "formation_energy_with_fermi_level_in_mid_gap_eV": -0.03, "growth_for_these_energies": {"favours_the_defect": "most", "chemical_potentials_from_elements_at_0_K_eV": {"Zr": -2.75, "La": -2.75}, "in_equilibrium_with": ["solid Ca₄Nb₂O₉ from the Materials Project", "solid CaNb₂O₄ from the Materials Project", "solid Ca₂ZrO₄ (structure by analogy)", "solid La₂Zr₂O₇ from the Materials Project"]}, "unpaired_electrons": {"+1": 0, "0": 1}, "capture_of_a_carrier": {"charge_before": 0, "captures": "hole", "zero_phonon_line_eV": 4.16, "relaxation_energy_eV": 0.97, "mean_phonon_energy_meV": 71, "huang_rhys_factor": 13.7, "classical_barrier_to_nonradiative_capture_eV": 2.61, "emission_peak_if_radiative_eV": 3.19, "emission_width_at_300_K_eV": 0.66}}, "structure": {"cell": {"a": 5.658, "b": 5.903, "c": 9.924, "beta": 124.66}, "sites": [["Ca", "2a", 0, 0.1942, 0], ["Ca", "2a", 0.2284, 0.2478, 0.7461], ["La", "2a", 0.461, 0.3036, 0.4913], ["Nb", "2a", 0.7265, 0.2474, 0.2437], ["O", "2a", 0.0674, 0.0676, 0.2998], ["O", "2a", 0.3893, 0.4273, 0.1934], ["O", "2a", 0.4823, 0.0314, 0.6762], ["O", "2a", 0.617, 0.2978, 0.0165], ["O", "2a", 0.8454, 0.1949, 0.4751], ["O", "2a", 0.9694, 0.4706, 0.8139]], "relaxed_in": "r²SCAN", "starting_structure": "a guess, made by putting other elements into another crystal's structure, and relaxing or resizing it with learned potentials"}, "ground_state": {"method": "r²SCAN", "program": "our DFT code", "energy_above_hull_meV_per_atom": 0, "magnetic_order": "none"}, "notes_on_the_results": {"notes": ["Aligned by the mean electrostatic potential, HSE06's valence-band top lies 0.72 eV below r²SCAN's, and its conduction-band bottom 0.42 eV above r²SCAN's, whose gap is 3.96 eV with the supercell's settings. Unless it is said below, a deep level stays put while those edges move, so its depth changes by that edge's shift.", "At the level (+1/0) the electron is localised on a single Nb (one with 6 O neighbours). Its energy is taken from the orbital that it fills, in the distorted cell with that orbital empty, since r²SCAN would spread it out, and moves with the conduction-band bottom from r²SCAN to HSE06. It isn't known whether the defect can turn negative, since no starting structure put a second electron into the first one's distortion.", "At a charge of +1, it has 6 O at 2.05 to 2.39 Å, where La had 7 O at 2.36 to 2.84 Å (of which 1 O is now 3.15 Å away). At a charge of +2, with one unpaired electron and 82% of the atoms' spin on two O, it has 6 O at 2.07 to 2.19 Å, where La had 7 O at 2.36 to 2.84 Å (of which 1 O is now 3.36 Å away), and lies 0.4 Å off the site. At a charge of 0 the defect has the localised electron. 73% of its orbital is on one Nb. The Nb's 6 bonds to O, of 1.96 to 2.08 Å, lengthen by between 0.02 and 0.11 Å.", "At a charge of −1 it or the atoms near it can rearrange, but the best such structure that was found misses being stable by 0.01 eV where it comes nearest: it has 6 O at 2.14 to 2.48 Å, where La had 7 O at 2.36 to 2.84 Å (of which 2 O are now 3.51 to 3.61 Å away), and lies 0.7 Å off the site.", "At a charge of 0 the defect can capture a hole from the valence-band top, which frees 4.16 eV. The atoms then move, by 2.3 amu^½ Å in mass-weighted distance, and give 0.97 eV to phonons, so the emission peaks at 3.19 eV. Of that relaxation, 0.37 eV is the correction for the cell's size, mostly for the ions' polarisation beyond it. The motion and its forces are only those within the cell. By the forces that set off that motion, the phonons' mean energy is 71 meV, and so the Huang–Rhys factor is 14. That makes the band 0.62 eV wide at half its height in the cold, and 0.66 eV at 300 K. The two states' parabolas cross 2.6 eV up, which is the classical barrier to capture without light. Any error in HSE06's gap passes into these energies. Stiff modes rule the phonons' mean energy, so the Huang–Rhys factor is a lower bound. This isn't the light of a transition within Zr's own d or f shells, which wasn't calculated. The hole is taken from its band's edge, though by this method it first traps itself in this crystal, by 0.72 eV, which would lower the zero-phonon line by as much. In our tests in GaN, this method's emission peaks were 0.15 to 0.9 eV too low.", "At a charge of +2 the last hole lies on the host, is repelled by the defect, and is bound by less than the valence-band top moves from r²SCAN to HSE06, so that charge isn't counted. By this method an electron also traps itself in the perfect crystal, by 0.62 eV, so no more than the rest of its depth binds it to the defect. Whether a charge more positive than +1 is stable isn't known, since that turns on an energy that this method can't give.", "These numbers aren't settled, and are only for information. With the Fermi level at the valence-band top, the formation energy came out at −3.29 eV at a charge of +2. Counted from the valence-band top, the runs put the level (+2/+1) at 0.70 eV.", "O₂ is taken as no richer than at 1000 K and 1 bar, and all else is at 0 K. With the Fermi level less than 2.58 eV above the valence-band top its energy is below zero, so it would form until it had pushed the Fermi level back."], "on_the_method": {"known_error": "Twenty donors' levels were 0.15 eV from measured ones on average, but the seven deeper than 0.1 eV were 0.4 off and the worst 1.4; formation energies were 0.5 eV off for Schottky and Frenkel pairs, nearly all in halides, and a like calculation of neutral oxygen vacancies was 0.8 eV off."}}, "run_times": {"this_property": ["Our DFT code, r²SCAN single point (20 atoms, 36 k-points): 14 s on 4 vCPUs (AMD EPYC).", "Our DFT code, HSE06 single point with band energies (20 atoms, 24 k-points, bands at 3 k-points): 99 s on 16 vCPUs (AMD EPYC).", "Our DFT code, r²SCAN single point with band energies (20 atoms, 80 k-points, bands at 4 k-points): 27 s on 4 vCPUs (AMD EPYC).", "Our DFT code, r²SCAN DFPT Γ-point phonons, permittivity and Born charges with their ground state (20 atoms, 36 k-points, further k-points of its own for the field's response): 48 s on 16 vCPUs (AMD EPYC).", "pydefect, finite-size charge corrections, 21 runs: 2 to 4 s each on 4 vCPUs (AMD EPYC), summing to 69 s.", "Its runs, timed or not, include those on the perfect crystal, and any on an element, but not those behind its hull of competing phases."]}}